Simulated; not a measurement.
{"formula": "Co2Ge", "space_group": "Pnma", "property": "electric field gradients and quadrupole couplings", "method": {"name": "r²SCAN", "program": "dft", "known_error": "In our tests on 74 crystals, none a known magnet or with a U, 83 quadrupole couplings lay typically 10% from the measured ones, but small ones can be far off, and in four salts with nearly degenerate d orbitals Fe's Mössbauer splittings were mostly 1.6 to 3 times too large."}, "notes": ["The gradients are for atoms at rest. Vzz is the tensor's principal value of largest size. A coupling is the size of eQVzz/h, for the isotope's tabulated quadrupole moment Q (Stone, IAEA, INDC(NDS)-0833, 2021). A site's number counts its element's sites in the structure's order.", "The gradients are those of the magnetic state, whose order, uneven filling of the orbitals or slight distortion can give a site a gradient or an asymmetry that the structure's symmetry forbids. Where it makes a site's atoms differ, the largest is given. An NQR line leaves out the hyperfine field of that order, which would split it.", "The remaining notes are on the crystal's structure and ground state.", "r²SCAN puts the magnetic metals Cr, Fe and Co too low in energy beside many of their compounds, so one that has been made can seem unstable, most of all where that element is among its competing phases.", "r²SCAN can give a metal moments that are too large, or that the real one lacks, and can choose the wrong order."], "caution": "Some of these results are doubtful; see the notes after them.", "values": {"sites": {"Co1": {"Vzz_1e21_V_per_m2": 2.7, "asymmetry": 0.55, "Vzz_axis": "at 55° to its shortest bond (to Ge)", "isotope": "59Co", "quadrupole_coupling_size_MHz": 27.4, "highest_NQR_line_MHz": 5.69}, "Co2": {"Vzz_1e21_V_per_m2": -2.06, "asymmetry": 0.35, "Vzz_axis": "along b", "isotope": "59Co", "quadrupole_coupling_size_MHz": 20.9, "highest_NQR_line_MHz": 4.42}, "Ge": {"Vzz_1e21_V_per_m2": 7.69, "asymmetry": 0.18, "isotope": "73Ge", "quadrupole_coupling_size_MHz": 36.5, "highest_NQR_line_MHz": 6.06}}}, "structure": {"cell": {"a": 4.988, "b": 3.819, "c": 7.144}, "sites": [["Co", "4c", 0.0365, 0.25, 0.2236], ["Co", "4c", 0.1743, 0.25, 0.5624], ["Ge", "4c", 0.2033, 0.25, 0.8954]], "relaxed_in": "r²SCAN", "starting_structure": "a calculated one from the Materials Project"}, "ground_state": {"method": "r²SCAN", "program": "dft", "energy_above_hull_meV_per_atom": 81, "magnetic_order": "ferromagnetic"}, "notes_on_the_results": {"notes": ["By Löwdin's projections, Co1's d orbitals hold 7.91 electrons, and dxy + dx²−y² − (dxz + dyz)/2 − dz² is +0.11, with z along the axis of Vzz; Co2's d orbitals hold 8.01 electrons, and dxy + dx²−y² − (dxz + dyz)/2 − dz² is −0.04, with z along the axis of Vzz. These counts move charge from anions to cations, so they compare only between sites with like neighbours, and to about 0.03 electron. A positive imbalance makes Vzz more positive, but uneven p orbitals, which aren't counted, often outweigh it.", "At Ge, a coarser mesh of k-points may change the gradient by up to a quarter, or by 0.04 × 10²¹ V/m² where it is small."]}, "run_times": {"this_property": ["r²SCAN single point with electric field gradients, 2 runs (12 atoms, spin-polarised): 76 s (630 k-points) and 96 s (1,296 k-points) on 16 vCPUs.", "r²SCAN single point (12 atoms, 640 k-points, spin-polarised): 96 s on 16 vCPUs (AMD EPYC).", "Together these used 71 vCPU-minutes."]}}